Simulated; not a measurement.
{"formula": "BaGe2Te4", "space_group": "I4/m", "property": "band gap", "method": {"name": "HSE06, without phonons or spin–orbit coupling, but for the values that name the coupling", "program": "dft", "known_error": "In our tests HSE06 closed several narrow gaps, of up to 0.3 eV, and an optical one of 0.75 eV. A zero can also be false where the real crystal has a lower symmetry."}, "notes": ["The calculation keeps the crystal's symmetry, so it could miss a gap that needs orbitals or charges to order, or atoms to pair."], "values": {"band_gap_eV": 0.0, "band_gap_with_spin_orbit_eV": 0.0}, "structure": {"cell": {"a": 8.59, "c": 6.553}, "sites": [["Ba", "2a", 0, 0, 0], ["Ge", "4d", 0, 0.5, 0.25], ["Te", "8h", 0.2072, 0.3559, 0]], "relaxed_in": "r²SCAN+rVV10", "starting_structure": "a calculated one from the Alexandria database"}, "ground_state": {"method": "r²SCAN+rVV10", "program": "dft", "energy_above_hull_meV_per_atom": 123, "band_gap_eV": 0.0, "band_gap_with_spin_orbit_eV": 0.0, "magnetic_order": "none"}, "notes_on_the_results": {"notes": ["When HSE06 is made self-consistent with spin–orbit coupling, there is still no gap."]}, "run_times": {"this_property": ["HSE06 single point with band energies (7 atoms, 4×4×4 k-mesh, bands at 5 k-points): 17 s on 16 vCPUs (AMD EPYC).", "r²SCAN+SOC single point with band energies (7 atoms, 108 k-points, with a search for the band edges over many further k-points): 8 s on 16 vCPUs (AMD EPYC).", "HSE06+SOC single point with band energies (7 atoms, 4×4×4 k-mesh, bands at 4 k-points): 76 s on 32 vCPUs (AMD EPYC).", "r²SCAN single point, 2 runs (7 atoms): 14 s (45 k-points) and 31 s (360 k-points) on 4 vCPUs (Intel Xeon).", "r²SCAN single point with band energies (7 atoms, 192 k-points, bands at 125 k-points): 12 s on 16 vCPUs (AMD EPYC).", "Together these used 53 vCPU-minutes."]}}